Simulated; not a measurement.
{"formula": "Zr2MoO6", "space_group": "P-1", "property": "band gap and magnetic moments under pressure", "method": {"name": "r²SCAN+U (U = 2.7 eV on Mo), from cells of slightly less and more volume with the shape and atoms relaxed, at 0 K", "program": "dft", "known_error": "In our tests of r²SCAN on nine mostly stiff crystals without moments, the gap's dE/d ln V was on average 1.0 eV from the measured one and its dE/dP 7 meV per GPa, though a soft crystal's error per GPa can be many times that, and those tests say nothing of a magnet's slopes."}, "notes": ["The remaining notes are on the crystal's structure and ground state.", "The gap in r²SCAN+U may be too narrow, but a U on Mo or W can also open a gap in a crystal that is really a metal.", "r²SCAN+U can choose the wrong magnetic order, or give one to a crystal that really has none."], "caution": "Some of these results are doubtful; see the notes after them.", "structure": {"cell": {"a": 3.333, "b": 4.072, "c": 7.944, "alpha": 75.59, "beta": 78.69, "gamma": 89.79}, "sites": [["Zr", "2i", 0.3229, 0.3294, 0.3435], ["Mo", "1a", 0, 0, 0], ["O", "2i", 0.1163, 0.7931, 0.791], ["O", "2i", 0.2657, 0.7552, 0.4648], ["O", "2i", 0.4239, 0.7324, 0.1171]], "relaxed_in": "r²SCAN+U (U = 2.7 eV on Mo)", "starting_structure": "a calculated one from the Alexandria database"}, "values": {"gap_slope_with_pressure_meV_per_GPa": -0.7, "gap_slope_with_log_volume_eV": 0.16, "least_direct_gap_slope_with_log_volume_eV": 0.25, "log_moment_slope_with_log_volume": 0.22, "hydrostatic_bulk_modulus_GPa": 224}, "ground_state": {"method": "r²SCAN+U", "program": "dft", "energy_above_hull_meV_per_atom": 74, "band_gap_eV": 1.49, "magnetic_order": "ferromagnetic", "kind_of_order_is_decided_in_this_method": false}, "notes_on_the_results": {"notes": ["With 2% less and more volume (steps of 0.02 in ln V), and the shape and atoms relaxed, in the same magnetic order, the pressure changes by +4.72 and −4.25 GPa, which is a bulk modulus of 224 GPa. Each 1% of volume changes a by 0.19%, b by 0.55% and c by 0.26%, and the angles too.", "The r²SCAN+U gap changes by −3 meV when squeezed and by +3 meV when stretched, so dE/d ln V is 0.16 eV and dE/dP is −0.7 meV per GPa.", "The least direct gap changes by −5 meV when squeezed and by +5 meV when stretched, so its dE/d ln V is 0.25 eV and its dE/dP is −1.1 meV per GPa.", "The integral of the spin density's size, which is 0.24 μB per atom, changes by −0.44% when squeezed and by +0.45% when stretched, so d ln m/d ln V is 0.22. The net moment doesn't change.", "A slope of under 1 eV in the volume is within the method's error, so even its sign is unsure.", "The remaining notes are on the crystal's structure and ground state.", "The magnetic order is undecided, since the lowest states are too close to rank with confidence.", "The gap depends on the order: in r²SCAN+U and on the same k-points, another state, with opposed spins and no net moment, has a gap that is 0.15 eV wider.", "A U works against bonds between atoms of Mo or W, and favours moments in their place: in our tests with r²SCAN, it removed the pairs of MoO₂'s measured structure, and took the real La₂Mo₂O₇ from 9 to 67 meV per atom above the hull. Here such atoms have moments and lie near enough to bond, so those moments, the structure and any gap may be false, and the crystal may seem more stable than it is."]}, "run_times": {"this_property": ["r²SCAN+U relaxation in a fixed cell, 11 runs (9 atoms, 384 k-points, spin-polarised): from 21 s (1 step) to 54 s (6 steps) on 16 vCPUs (AMD EPYC), summing to 7.1 min.", "r²SCAN+U single point with band energies, 3 runs (9 atoms, 384 k-points, spin-polarised): from 15 s (bands at 140 k-points) to 19 s (bands at 159 k-points) on 16 vCPUs (AMD EPYC), summing to 51 s.", "Together these used 2.1 vCPU-hours."]}}